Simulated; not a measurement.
{"formula": "C4H14CoN2O6P2", "space_group": "C2/c", "property": "orbital make-up of the electronic states", "method": {"name": "r²SCAN+rVV10, with Löwdin's projections of the states", "program": "our DFT code", "known_error": "In our tests on 61 crystals, our DFT code and VASP agreed within 0.05 eV on a centre and 1 point on a share nine times in ten, but another choice of orbitals often changes a share by 10 to 60% of itself, and typically moves a centre by 0.1 eV, or by 0.3 for an early metal's d and 0.7 for a metal's p."}, "notes": ["Our DFT code projects the states on free atoms' orbitals, made orthogonal by Löwdin's method, and our own script averages over energy, so counts and shares are approximate.", "A shell's centre is the mean energy of the middle 80% of its filled states, over all its element's atoms, and its marks are the means around their 10% and 90% points. Its count includes its share of the bonds, so a formally empty shell has one too.", "Energies are from the valence-band top, and states are counted down to −12 eV. A shell may have gaps between its marks, so its centre is a mean and needn't be a level. Weight in a distant band can pull a mark far out, and the centre too.", "The shares of the highest filled and the lowest empty state are means over any states that are degenerate with them. Those within 0.3 eV can differ, since a flatter band nearby can outweigh that state.", "The rest of the states lies in shells that aren't named, such as most elements' outer s, or in no orbital, as between the atoms. Most metals' empty p shells aren't projected on, so their neighbours' counts and shares take in part of that weight.", "The remaining notes are on the crystal's structure and ground state.", "Without a U, the gap in r²SCAN+rVV10 of a compound with moments on an open d shell can be several times too narrow.", "r²SCAN+rVV10 can choose the wrong magnetic order, or give one to a crystal that really has none."], "caution": "Some of these results are doubtful; see the notes after them.", "structure": {"cell": {"a": 17.283, "b": 7.291, "c": 8.715, "beta": 104.72}, "sites": [["N", "8f", 0.1904, 0.1105, 0.4875], ["H", "8f", -0.004, 0.1605, 0.0933], ["H", "8f", 0.1181, 0.3235, 0.5365], ["H", "8f", 0.164, 0.0113, 0.5471], ["H", "8f", 0.1619, 0.1111, 0.3651], ["H", "8f", 0.1963, 0.4579, 0.3659], ["H", "8f", 0.2055, 0.2778, 0.688], ["H", "8f", 0.2215, 0.4311, 0.0528], ["Co", "4e", 0, 0.586, 0.25], ["C", "8f", 0.1815, 0.291, 0.5598], ["C", "8f", 0.2242, 0.4392, 0.4922], ["P", "8f", 0.0688, 0.2447, 0.0869], ["O", "8f", 0.0685, 0.2637, 0.9124], ["O", "8f", 0.073, 0.4279, 0.1735], ["O", "8f", 0.1364, 0.1176, 0.1709]], "relaxed_in": "r²SCAN+rVV10", "starting_structure": "a measured one from the Crystallography Open Database"}, "values": {"filled_shells": {"N 2p": {"electrons_per_atom": 3.2, "centre_eV": -8.05, "lower_mark_eV": -10.4, "upper_mark_eV": -4.1}, "H 1s": {"electrons_per_atom": 0.6, "centre_eV": -6.8, "lower_mark_eV": -10.2, "upper_mark_eV": -3.4}, "Co 3d": {"electrons_per_atom": 7.2, "centre_eV": -1.92, "lower_mark_eV": -5.3, "upper_mark_eV": -0.1}, "C 2p": {"electrons_per_atom": 2.7, "centre_eV": -6.82, "lower_mark_eV": -9.5, "upper_mark_eV": -4.8}, "P 3p": {"electrons_per_atom": 1.5, "centre_eV": -7.0, "lower_mark_eV": -9.0, "upper_mark_eV": -4.6}, "O 2p": {"electrons_per_atom": 5.1, "centre_eV": -4.4, "lower_mark_eV": -7.8, "upper_mark_eV": -2.3}}, "shares_within_0.3_eV_of_the_valence_band_top_percent": {"Co 3d": 86, "O 2p": 12, "H 1s": 1, "P 3p": 1, "the rest": 1}, "shares_within_0.3_eV_of_the_conduction_band_bottom_percent": {"Co 3d": 84, "O 2p": 7, "P 3p": 1, "H 1s": 1, "the rest": 6}, "shares_of_the_highest_filled_state_percent": {"Co 3d": 85, "O 2p": 12, "H 1s": 1, "the rest": 1}, "shares_of_the_lowest_empty_state_percent": {"Co 3d": 85, "O 2p": 8, "P 3p": 1, "the rest": 5}}, "ground_state": {"method": "r²SCAN+rVV10", "program": "our DFT code", "energy_above_hull_meV_per_atom": 126, "magnetic_order": "antiferromagnetic"}, "notes_on_the_results": {"notes": ["What a shell has below the lowest energy that is counted, as in the 2s bands of N, O and F, is left out, so its count can be short. That limit may run through a band here, so the marks and centres of N 2p and H 1s may depend on it."]}, "run_times": {"this_property": ["Our DFT code, r²SCAN+rVV10 single point with density of states (58 atoms, 48 k-points, 567-point k-mesh for the density of states, spin-polarised): 9.7 min on 16 vCPUs (AMD EPYC)."]}}